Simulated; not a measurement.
{"formula": "RbBa2BiO5", "space_group": "Immm", "property": "electric field gradients and quadrupole couplings", "method": {"name": "r²SCAN", "program": "dft", "known_error": "In our tests on 74 crystals, 83 quadrupole couplings of various elements lay typically 10% from the measured ones, and within 25% four times in five, though small ones can be far off."}, "notes": ["The gradients are for atoms at rest. Vzz is the tensor's principal value of largest size. A coupling is the size of eQVzz/h, for the isotope's tabulated quadrupole moment Q (Stone, IAEA, INDC(NDS)-0833, 2021, and for Bi arXiv:2503.19488). A site's number counts its element's sites in the structure's order. The gradients are calculated with harder PAW data than usual, which can change the gradients at elements other than Bi by about a tenth.", "Spin–orbit coupling is left out, which can move the gradients at and beside Bi. In our tests it moved some heavy elements' by next to nothing, and Bi's in Bi₂Se₃ by over half.", "The remaining notes are on the crystal's structure and ground state.", "The gap in r²SCAN is typically 20 to 30% too narrow, by our tests."], "caution": "Some of these results are doubtful; see the notes after them.", "structure": {"cell": {"a": 4.304, "b": 6.557, "c": 12.162}, "sites": [["Rb", "2a", 0, 0, 0], ["Ba", "4j", 0.5, 0, 0.2757], ["Bi", "2c", 0.5, 0.5, 0], ["O", "2d", 0.5, 0, 0.5], ["O", "8l", 0, 0.2171, 0.3715]], "relaxed_in": "r²SCAN", "starting_structure": "a calculated one from the Alexandria database"}, "values": {"sites": {"Rb": {"Vzz_1e21_V_per_m2": 8.08, "asymmetry": 0.13, "isotope": "87Rb", "quadrupole_coupling_size_MHz": 26.1, "highest_NQR_line_MHz": 13.1}, "Ba": {"Vzz_1e21_V_per_m2": -8.65, "asymmetry": 0.96, "isotope": "137Ba", "quadrupole_coupling_size_MHz": 49.3, "highest_NQR_line_MHz": 28.2}, "Bi": {"Vzz_1e21_V_per_m2": 31.0, "asymmetry": 0.51, "Vzz_axis": "along a (towards a neighbouring O)", "isotope": "209Bi", "quadrupole_coupling_size_MHz": 316, "highest_NQR_line_MHz": 51.6}, "O1": {"Vzz_1e21_V_per_m2": 12.8, "asymmetry": 0.02, "isotope": "17O", "quadrupole_coupling_size_MHz": 7.94, "highest_NQR_line_MHz": 2.38}, "O2": {"Vzz_1e21_V_per_m2": 10.1, "asymmetry": 0.11, "isotope": "17O", "quadrupole_coupling_size_MHz": 6.28, "highest_NQR_line_MHz": 1.88}}}, "ground_state": {"method": "r²SCAN", "program": "dft", "energy_above_hull_meV_per_atom": 0, "magnetic_order": "none"}, "notes_on_the_results": {"notes": ["By Löwdin's projections, Bi's p orbital along the axis of Vzz holds 0.56 electrons, and the two across it 0.59 each on average. These counts move charge from anions to cations, so they compare only between sites with like neighbours, and to about 0.03 electron. In our tests an imbalance of under 0.2 electron followed the gradient poorly.", "Where the asymmetry is near 1, Vzz's sign and axis say little."]}, "run_times": {"this_property": ["r²SCAN single point with electric field gradients (9 atoms, 243 k-points, 800 eV cutoff): 45 s on 4 vCPUs (Intel Xeon).", "r²SCAN single point (9 atoms, 243 k-points): 21 s on 4 vCPUs (Intel Xeon).", "Together these used 4.4 vCPU-minutes."]}}